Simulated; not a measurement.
{"series": "Core levels of the products of the adsorption of CFx on Ir(111), with a quarter layer of O in fcc hollows (2×2)", "what_changes": "the number of F", "about": "These values are gathered from the members' own records, and the series may have further members that aren't given here. A pair of members is compared in the methods that have both. The methods disagree on it if two put it in opposite orders, each by more than any stated margin, and it's otherwise too close to tell if one is within that margin. Signs are counted likewise. A percentage is null where the mean size is within the margin. Agreement between methods doesn't show that they're right.", "quantities": [{"quantity": "F 1s binding energy from the Fermi level, in eV", "methods_and_checks": ["Plane-wave PAW DFT in VASP 6.6.1, as the difference of total energies with and without a core hole, corrected on a surface for the hole's periodic images. Each functional takes the same structure, which r²SCAN+rVV10 in our DFT code relaxed, mostly from a learned potential's proposal. Each element's binding energies are tied to one measured line, so the functionals' agreement on their size shows little, and it's their changes between members that test them. The runs have a frozen core, and on our test molecules r²SCAN's 2p shifts of Al, Si, P and S were on average 6 to 7% larger than all-electron PySCF's, by up to 0.6 eV, and some metals' were off by as large a share or more. A small shift whose initial- and final-state parts nearly cancel can be off by a larger one. A member with unlike atoms of an element gives the sort that its note names. Unless the quantity names an element, that atom can be of another element from one member to the next, as the one that binds comes first. Outside metals each face has its own zero, its vacuum level, so a change of binding energy between faces includes that of their potentials, and spectra wouldn't show it as it stands. Members can differ in their site and coverage, and their own records have the known errors."], "members": [{"member": "CF", "note": "1s of F, bonded to Ir of the surface; its sort is unchecked against measurements", "r²SCAN": 681.76, "RPBE": 681.88, "PBEsol": 681.97}, {"member": "CF2", "note": "1s of F, bonded to Ir of the surface; its sort is unchecked against measurements", "r²SCAN": 681.88, "RPBE": 682.01, "PBEsol": 682.11}], "agreement": {"margin": 0.1, "all methods": {"on_each_member's_sign": {"agree": 2, "disagree": 0}, "on_each_pair's_order": {"agree": 1, "disagree": 0}}, "RPBE against r²SCAN": {"on_each_member's_sign": {"agree": 2, "disagree": 0}, "on_each_pair's_order": {"agree": 1, "disagree": 0}, "mean_difference": 0.125, "mean_absolute_difference_as_percent_of_the_mean_size": 0.0, "mean_absolute_difference_in_changes_between_members_as_percent_of_their_mean_size": 8.3}, "PBEsol against r²SCAN": {"on_each_member's_sign": {"agree": 2, "disagree": 0}, "on_each_pair's_order": {"agree": 1, "disagree": 0}, "mean_difference": 0.22, "mean_absolute_difference_as_percent_of_the_mean_size": 0.0, "mean_absolute_difference_in_changes_between_members_as_percent_of_their_mean_size": 16.7}}}, {"quantity": "C 1s binding energy from the Fermi level, in eV", "methods_and_checks": ["Plane-wave PAW DFT in VASP 6.6.1, as the difference of total energies with and without a core hole, corrected on a surface for the hole's periodic images. Each functional takes the same structure, which r²SCAN+rVV10 in our DFT code relaxed, mostly from a learned potential's proposal. Each element's binding energies are tied to one measured line, so the functionals' agreement on their size shows little, and it's their changes between members that test them. The runs have a frozen core, and on our test molecules r²SCAN's 2p shifts of Al, Si, P and S were on average 6 to 7% larger than all-electron PySCF's, by up to 0.6 eV, and some metals' were off by as large a share or more. A small shift whose initial- and final-state parts nearly cancel can be off by a larger one. A member with unlike atoms of an element gives the sort that its note names. Unless the quantity names an element, that atom can be of another element from one member to the next, as the one that binds comes first. Outside metals each face has its own zero, its vacuum level, so a change of binding energy between faces includes that of their potentials, and spectra wouldn't show it as it stands. Members can differ in their site and coverage, and their own records have the known errors."], "members": [{"member": "CF", "note": "1s of C, bonded to O and Ir of the surface; its sort is unchecked against measurements", "r²SCAN": 286.01, "RPBE": 285.84, "PBEsol": 286.04}, {"member": "CF2", "note": "1s of C in CF, bonded to F, and to O and Ir of the surface; its sort is unchecked against measurements", "r²SCAN": 287.2, "RPBE": 287.06, "PBEsol": 287.23}], "agreement": {"margin": 0.1, "all methods": {"on_each_member's_sign": {"agree": 2, "disagree": 0}, "on_each_pair's_order": {"agree": 1, "disagree": 0}}, "RPBE against r²SCAN": {"on_each_member's_sign": {"agree": 2, "disagree": 0}, "on_each_pair's_order": {"agree": 1, "disagree": 0}, "mean_difference": -0.155, "mean_absolute_difference_as_percent_of_the_mean_size": 0.1, "mean_absolute_difference_in_changes_between_members_as_percent_of_their_mean_size": 2.5}, "PBEsol against r²SCAN": {"on_each_member's_sign": {"agree": 2, "disagree": 0}, "on_each_pair's_order": {"agree": 1, "disagree": 0}, "mean_difference": 0.03, "mean_absolute_difference_as_percent_of_the_mean_size": 0.0, "mean_absolute_difference_in_changes_between_members_as_percent_of_their_mean_size": 0.0}}}, {"quantity": "shift from the substrate's own line, of a surface atom that the species has changed, in eV", "methods_and_checks": ["Plane-wave PAW DFT in VASP 6.6.1, as the difference of total energies with and without a core hole, corrected on a surface for the hole's periodic images. Each functional takes the same structure, which r²SCAN+rVV10 in our DFT code relaxed, mostly from a learned potential's proposal. Each element's binding energies are tied to one measured line, so the functionals' agreement on their size shows little, and it's their changes between members that test them. The runs have a frozen core, and on our test molecules r²SCAN's 2p shifts of Al, Si, P and S were on average 6 to 7% larger than all-electron PySCF's, by up to 0.6 eV, and some metals' were off by as large a share or more. A small shift whose initial- and final-state parts nearly cancel can be off by a larger one. A member with unlike atoms of an element gives the sort that its note names. Unless the quantity names an element, that atom can be of another element from one member to the next, as the one that binds comes first. Outside metals each face has its own zero, its vacuum level, so a change of binding energy between faces includes that of their potentials, and spectra wouldn't show it as it stands. Members can differ in their site and coverage, and their own records have the known errors."], "members": [{"member": "CF", "note": "4f7/2 of surface Ir bonded to 9 Ir, and to C of the species; its sort is unchecked against measurements", "r²SCAN": 0.11, "RPBE": 0.08, "PBEsol": 0.06}, {"member": "CF2", "note": "4f7/2 of surface Ir bonded to 9 Ir, and to F of the species; its sort is unchecked against measurements", "r²SCAN": -0.02, "RPBE": -0.01, "PBEsol": 0.01}], "agreement": {"margin": 0.1, "all methods": {"on_each_member's_sign": {"agree": 0, "disagree": 0, "too_close_to_tell": 2}, "on_each_pair's_order": {"agree": 0, "disagree": 0, "too_close_to_tell": 1}}, "RPBE against r²SCAN": {"on_each_member's_sign": {"agree": 0, "disagree": 0, "too_close_to_tell": 2}, "on_each_pair's_order": {"agree": 0, "disagree": 0, "too_close_to_tell": 1}, "mean_difference": -0.01, "mean_absolute_difference_as_percent_of_the_mean_size": null, "mean_absolute_difference_in_changes_between_members_as_percent_of_their_mean_size": 30.8}, "PBEsol against r²SCAN": {"on_each_member's_sign": {"agree": 0, "disagree": 0, "too_close_to_tell": 2}, "on_each_pair's_order": {"agree": 0, "disagree": 0, "too_close_to_tell": 1}, "mean_difference": -0.01, "mean_absolute_difference_as_percent_of_the_mean_size": null, "mean_absolute_difference_in_changes_between_members_as_percent_of_their_mean_size": 61.5}}}]}